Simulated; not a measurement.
{"film": "amorphous TiSi₂O₆", "guest": "Ag", "method": "Plane-wave PAW DFT in our DFT code, at Γ, in fixed periodic cells with one added atom of the guest. Many starts were proposed by a learned potential, and r²SCAN found every structure here, with a cutoff of 330 eV, coarse grids and a held total spin. Energies are single points at those structures, with a free spin and the program's search for lower electronic states, in r²SCAN, r²SCAN+rVV10 and PBEsol at 570 eV, and in HSE06 and DD-PBE0 at 510 eV. (The cutoffs are smooth, and the program's warnings quote their upper ends, 10% higher.) Another method may prefer another site, spin or path than r²SCAN's. DD-PBE0 is PBE0 with 1/ε∞ of exact exchange, here 0.37. A full shell with a wide gap was tested for a magnetic state only in r²SCAN. There is no spin–orbit coupling, and no thermal or zero-point term. A cell's highest filled and lowest empty Kohn–Sham levels are given where they lie at the guest, shifted for its images, which can put them outside the gap.", "cells": "The film is modelled by 5 periodic cells, with no surface, which were chosen from 8 for a low energy and a wide gap. They were quenched from the melt, with springs to keep hot anions from pairing: 3 by the learned potential NEP89, under 1 GPa, at a median of about 10 K/ps and 2 by the learned potential PET-MAD-S 1.6 at a median of about 300 K/ps. The learned potential PET-MAD-S 1.6 then annealed each briefly and kept whichever of 210 or more local disturbances lowered it, and r²SCAN+rVV10 relaxed it to zero stress. This record uses 2 of them.", "check_against_measurements": "We found no measured energy of solution or charge level to check these against. Ten ions' bonds in silica, two silicate glasses and As₂Se₃ were a mean of 3.7% from those in X-ray absorption, and mostly too long, which missed our mark of 3%. The measured ions have compensating charges nearby, which these lack, and six are in a glass of another composition.", "known_errors": "Cells scatter by a median 0.14 eV, and in 10 trials another seed's first search moved the stablest energy by a mean of 0.15 eV (each about 6% of a typical one), and at worst by 0.65 eV. In cells four times as large, 9 energies at charge +1 moved by a mean of 0.02 eV (about 1%), 16 at +2 by 0.10 eV (2%), and 10 at higher charges by 0.25 eV (5%), and at worst by 0.53 eV. About a tenth of charged sites have a potential that is centred away from the guest, and can be further off. VASP's r²SCAN, at the same structures, differed from 21 energies of solution by a mean of 0.04 eV (1.5%). A search twice as hard found a site over 0.1 eV lower for 16 of 81 charges, and ended that much higher for 3. Real films have rarer and deeper sites, and other defects, than a few small cells do, and their density may differ.", "film_alone": {"atoms_in_a_cell": {"O": 72, "Si": 24, "Ti": 12}, "density_g_per_cm3": 2.47, "r²SCAN_permittivity_at_Γ_as_a_median_of_three_cells": {"static": 5.7, "optical": 2.7}, "gap_at_Γ_eV": {"r²SCAN": 3.78, "r²SCAN+rVV10": 3.78, "PBEsol": 3.38, "HSE06": 5.08, "DD-PBE0": 7.1}}, "definitions": "An energy of solution is that of moving one atom from its own crystal (fcc Ag, relaxed in each semilocal method on a dense mesh), or from the vacuum, to the lowest site found in a cell. Any electrons go to or from the middle of that method's gap. A real contact sets another Fermi level, and each eV higher adds the charge × 1 eV, so a negative energy needn't mean that the metal dissolves. A charge is the whole cell's, and needn't be the guest's oxidation state. Its images are corrected by Kumagai and Oba's scheme. Charges from −1 to +2 were tried. A learned potential relaxed over 100 starts in a cell, in its voids and its bonds, and at each charge r²SCAN relaxed the lowest few and some others. In cell 1 r²SCAN also started from low sites found there for Mo, Na and Rh. In cell 2 r²SCAN also started from low sites found there for Rh, Na and Ir. The guest replaces no atom, so a slow reaction with the film could end lower. A charge has values only if r²SCAN leaves no loose electron, hole or spin in the film in at least half of the cells, though the film's own bonds may take up or give a pair of electrons. A level under 0 or over the gap lies in a band. Two of the film's atoms count as bonded up to 0.33 Å over their covalent radii's sum, unless both are Si, Ge, B or P and they share two or more N, O or C neighbours. A bond is listed as broken or made only if their distance also changes by over 0.5 Å, and a metal's contacts with metals, Si or Ge aren't listed.", "stablest_charge_at_mid-gap": {"r²SCAN": "+1", "r²SCAN+rVV10": "+1", "PBEsol": "+1", "HSE06": "+1", "DD-PBE0": "+1"}, "its_mean_energy_of_solution_eV": {"from_its_crystal": {"r²SCAN": 0.32, "r²SCAN+rVV10": 0.26, "PBEsol": 0.79}, "from_the_free_atom": {"r²SCAN": -2.55, "r²SCAN+rVV10": -2.91, "PBEsol": -2.3, "HSE06": -2.14, "DD-PBE0": -2.38}}, "references'_moments_μB": {"the_free_atom": 1.0}, "mean_charge_levels_over_the_valence_edge_eV": {"r²SCAN": {"+2/+1": -0.29, "+1/−1": 3.79}, "r²SCAN+rVV10": {"+2/+1": -0.31, "+1/−1": 3.78}, "PBEsol": {"+2/+1": -0.3, "+1/−1": 3.45}, "HSE06": {"+2/+1": 0.28, "+1/−1": 4.62}, "DD-PBE0": {"+2/+1": 1.24, "+1/−1": 5.74}}, "methods_agree_on": {"the_stablest_charge": true, "the_sign_from_its_crystal": true, "the_sign_from_the_free_atom": true}, "by_charge": {"−1": {"mean_from_its_crystal_eV": {"r²SCAN": 4.11, "r²SCAN+rVV10": 4.05, "PBEsol": 4.3}, "mean_from_the_free_atom_eV": {"r²SCAN": 1.24, "r²SCAN+rVV10": 0.88, "PBEsol": 1.22, "HSE06": 2.02, "DD-PBE0": 2.0}, "r²SCAN_lowest_sites": {"cell 1": {"from_its_crystal_eV": 3.75, "charge_correction_in_that_eV": 0.17, "film's_bonds_changed": {"made": {"Ti–O": 2}}, "neighbours_Å": "O 2.40, O 2.41, O 2.47, O 2.54", "guest's_Bader_charge_e": 0.73, "cell's_moment_μB": 0.0, "atoms_within_3.6_Å_of_the_guest_xyz": "O 0.38 -1.39 1.91; O 0.98 -1.21 -1.84; O -2.16 0.88 -0.81; O 1.52 0.81 1.86; O -1.79 -1.96 0.56; O 1.21 1.43 -2.16; O 0.51 3.16 -0.27; O -2.24 1.71 1.67; Ti -0.33 -3.02 1.29; Si 1.73 2.60 -1.19; Si 1.26 -0.60 3.04; Si 0.60 -2.80 -1.81; Si -3.16 1.13 0.48; O 0.50 -3.38 -0.31; Si -2.27 0.89 -2.43; O -1.60 -0.45 -3.06; O 2.88 2.04 -0.16; Ti 1.27 -0.09 -3.32"}, "cell 2": {"from_its_crystal_eV": 4.47, "charge_correction_in_that_eV": 0.28, "film's_bonds_changed": {"made": {"Ti–O": 2}}, "neighbours_Å": "Ti 2.73, Ti 3.05", "guest's_Bader_charge_e": -0.21, "cell's_moment_μB": 0, "highest_filled_level": {"over_the_film's_valence_edge_eV": 3.83, "share_on_the_guest": 0.47}, "atoms_within_3.6_Å_of_the_guest_xyz": "Ti -2.34 0.97 1.02; O 1.63 0.77 -2.26; O -2.82 0.67 -0.71; O 0.76 -2.87 -0.57; Ti 0.47 -2.74 1.24; O -2.23 -0.34 2.30; O 1.56 -1.76 2.34; Si 0.63 1.83 -2.95; O -1.23 -2.78 1.86; O -1.89 2.72 1.34"}}}, "+1": {"mean_from_its_crystal_eV": {"r²SCAN": 0.32, "r²SCAN+rVV10": 0.26, "PBEsol": 0.79}, "mean_from_the_free_atom_eV": {"r²SCAN": -2.55, "r²SCAN+rVV10": -2.91, "PBEsol": -2.3, "HSE06": -2.14, "DD-PBE0": -2.38}, "r²SCAN_lowest_sites": {"cell 1": {"from_its_crystal_eV": 0.42, "charge_correction_in_that_eV": 0.23, "film's_bonds_changed": {"made": {"Ti–O": 1}}, "neighbours_Å": "O 2.43, O 2.43, O 2.52, O 2.62", "guest's_Bader_charge_e": 0.74, "cell's_moment_μB": 0, "highest_filled_level": {"over_the_film's_valence_edge_eV": -0.48, "share_on_the_guest": 0.56}, "atoms_within_3.6_Å_of_the_guest_xyz": "O -2.21 0.64 -0.78; O 1.42 0.51 1.91; O 0.92 -1.40 -1.88; O 0.22 -1.68 2.00; O 1.22 1.21 -2.18; O -1.99 -2.14 0.37; O 0.51 2.90 -0.28; Si 1.75 2.36 -1.17; O -2.30 1.47 1.70; Ti -0.58 -3.03 1.07; O 2.83 1.69 -0.14; Si -3.23 0.93 0.49; Si -2.31 0.70 -2.41; Si 2.79 1.36 1.44; Si 1.13 -0.89 3.12; O -1.66 -0.65 -3.06; Si 0.53 -2.98 -1.86; Ti 1.25 -0.26 -3.32; O 0.41 -3.52 -0.35"}, "cell 2": {"from_its_crystal_eV": 0.22, "charge_correction_in_that_eV": 0.25, "film's_bonds_changed": "none", "neighbours_Å": "O 2.42, O 2.43, O 2.61, O 2.63", "guest's_Bader_charge_e": 0.76, "cell's_moment_μB": 0, "highest_filled_level": {"over_the_film's_valence_edge_eV": -0.36, "share_on_the_guest": 0.65}, "atoms_within_3.6_Å_of_the_guest_xyz": "O -1.97 0.84 1.13; O 0.03 -2.22 -0.99; O 0.66 2.29 -1.06; O 2.18 -0.92 1.14; O -0.73 -2.39 1.43; O 0.26 2.57 1.51; O -0.43 -0.70 -3.07; Si -0.57 -3.27 0.11; Si 1.16 3.11 0.28; Si 0.26 -2.09 -2.59; O 0.37 -1.00 3.18; Ti -1.29 2.11 2.32; Si 1.94 -0.85 2.77; O -3.12 0.34 -1.66; Ti -3.41 1.04 -0.03"}}}, "+2": {"mean_from_its_crystal_eV": {"r²SCAN": 2.5, "r²SCAN+rVV10": 2.47, "PBEsol": 2.78}, "mean_from_the_free_atom_eV": {"r²SCAN": -0.37, "r²SCAN+rVV10": -0.7, "PBEsol": -0.3, "HSE06": 0.12, "DD-PBE0": -0.07}, "r²SCAN_lowest_sites": {"cell 1": {"from_its_crystal_eV": 2.54, "charge_correction_in_that_eV": 0.98, "film's_bonds_changed": "none", "neighbours_Å": "O 2.13, O 2.18, O 2.33, O 2.58, O 2.67", "guest's_Bader_charge_e": 1.01, "cell's_moment_μB": 1.0, "guest's_Hirshfeld_moment_μB": 0.37, "lowest_empty_level": {"over_the_film's_valence_edge_eV": -0.46, "share_on_the_guest": 0.38}, "atoms_within_3.6_Å_of_the_guest_xyz": "O -1.05 1.55 -1.02; O -1.86 -1.04 0.46; O 1.34 1.02 -1.61; O 1.39 1.20 1.81; O -1.18 1.71 1.69; Si 0.23 2.20 -1.82; Si -1.74 -2.42 -0.43; Si 0.02 1.34 2.71; O 2.54 -1.21 -1.52; O -0.40 -3.22 0.03; O -1.73 -2.06 -2.00; Si 2.23 0.00 -2.53; O -0.22 -0.11 3.37; Ti -2.32 2.58 0.52"}, "cell 2": {"from_its_crystal_eV": 2.47, "charge_correction_in_that_eV": 1.04, "film's_bonds_changed": "none", "neighbours_Å": "O 2.03, O 2.12, O 2.30, O 2.67", "guest's_Bader_charge_e": 1.09, "cell's_moment_μB": 1.0, "guest's_Hirshfeld_moment_μB": 0.47, "lowest_empty_level": {"over_the_film's_valence_edge_eV": -0.72, "share_on_the_guest": 0.47}, "atoms_within_3.6_Å_of_the_guest_xyz": "O -0.93 0.50 1.73; O 1.33 -0.60 -1.55; O -0.64 1.90 -1.12; O 1.88 1.88 -0.29; O 1.92 -1.92 0.63; O 2.34 0.36 1.76; Si 0.90 2.43 -1.46; Si 2.53 -1.54 -0.83; Si -1.92 -0.53 2.56; O -2.41 -1.72 1.61; Si 2.68 1.81 1.13; Si 2.47 -1.24 2.04; Si 1.59 0.12 -3.08; O -0.45 3.15 1.48; O 1.32 1.70 -2.85; Ti -1.86 2.22 2.10"}}}}, "charges_with_no_value": {"0": "In r²SCAN an electron lies in the film, away from the guest, in most or all of the cells."}, "doubts": ["Some of these results are doubtful; see the notes after them."], "notes_on_the_results": {"doubts": ["At charge −1 in cell 1, in r²SCAN, r²SCAN+rVV10, PBEsol, HSE06 and DD-PBE0, an electron lies in the film, away from the guest.", "At charge −1 in cell 1, the state in r²SCAN, r²SCAN+rVV10, PBEsol, HSE06 and DD-PBE0 has opposite spins on different atoms, but the structure was found without spin.", "At charge −1, the cells' sites rank quite differently in DD-PBE0 than in r²SCAN, so the mean there is probably too high, and its levels unsure."]}, "run_times": ["the guest's starting places, by geometry alone, 2 runs: 7 to 9 s each on 4 vCPUs (AMD EPYC 9755).", "relaxations with a learned potential, and not DFT, 16 runs (109 atoms): 6 to 28 s each on one shared H100.", "relaxations at each charge, in r²SCAN at the searches' cutoff, in our DFT code, 2 runs (109 atoms): 60 to 98 s each on one H100.", "relaxations at each charge, in r²SCAN at the searches' cutoff, in our DFT code, 6 runs (109 atoms): 156 to 550 s each on 4 vCPUs (AMD EPYC 9755).", "single points in r²SCAN, then r²SCAN+rVV10, then PBEsol, with the search for lower states, in our DFT code, 8 runs (108 to 109 atoms): 96 to 602 s each on 8 vCPUs (AMD EPYC, AMD EPYC 9755).", "single points in HSE06, then DD-PBE0, with the search for lower states, in our DFT code, 2 runs (108 atoms): 19 to 23 s each on one H200.", "relaxations of the film with the guest taken out, in r²SCAN at the searches' cutoff, in our DFT code, 2 runs (108 atoms): 188 to 198 s each on 4 vCPUs (AMD EPYC 9755).", "single points in r²SCAN, with the search for lower states, in our DFT code (108 atoms): 150 s on 8 vCPUs (AMD EPYC 9755).", "single points in HSE06, then DD-PBE0, with the search for lower states, in our DFT code, 6 runs (109 atoms): 16 to 75 s each on one H100.", "the free atom in r²SCAN, in our DFT code (1 atoms): 19 s on 8 vCPUs (AMD EPYC).", "the free atom in r²SCAN+rVV10, in our DFT code (1 atoms): 20 s on 8 vCPUs (AMD EPYC).", "the free atom in PBEsol, in our DFT code (1 atoms): 10 s on 8 vCPUs (AMD EPYC).", "the free atom in HSE06, in our DFT code (1 atoms): 25 s on 8 vCPUs (AMD EPYC).", "the free atom in DD-PBE0, in our DFT code (1 atoms): 49 s on 8 vCPUs (AMD EPYC 9755).", "the guest's own crystal, relaxed in r²SCAN, in our DFT code (1 atoms): 9 s on 8 vCPUs (AMD EPYC).", "the guest's own crystal, relaxed in r²SCAN+rVV10, in our DFT code (1 atoms): 10 s on 8 vCPUs (AMD EPYC).", "the guest's own crystal, relaxed in PBEsol, in our DFT code (1 atoms): 7 s on 8 vCPUs (AMD EPYC)."]}